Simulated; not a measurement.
{"formula": "Sc8C3O3N", "space_group": "R-3m", "property": "plasma frequency and Fermi velocity", "method": {"name": "r²SCAN", "program": "The DFT code and BoltzTraP2 26.3.1", "known_error": "In our tests on 28 metals, its plasma frequencies missed the measured ones by 13% in the median and were mostly too high, most of all in the magnets Fe and FeSn, at 1.7 and 2.6 times the measured."}, "notes": ["BoltzTraP2 interpolated the bands from 116 irreducible k-points. The sums over the Fermi surface are at 300 K, without spin–orbit coupling. The plasma frequency is Drude's, unscreened. All electrons are taken to have one mean free path λ, which isn't calculated. Correlations that make electrons heavier are left out."], "values": {"plasma_frequency_eV": 2.76, "rms_fermi_velocity_1e5_m_per_s": 4.4, "resistivity_times_mean_free_path_1e-16_ohm_m2": 29.3, "lowest_plasma_frequency_eV": 2.59, "highest_plasma_frequency_eV": 2.84, "resistivity_times_mean_free_path_along_best_axis_1e-16_ohm_m2": 27.9, "resistivity_times_mean_free_path_along_worst_axis_1e-16_ohm_m2": 32.4}, "structure": {"cell": {"a": 6.473, "c": 15.752}, "sites": [["Sc", "6c", 0, 0, 0.2467], ["Sc", "18h", 0.1645, 0.8355, 0.579], ["C", "9d", 0.5, 0, 0.5], ["O", "9e", 0.5, 0, 0], ["N", "3b", 0, 0, 0.5]], "relaxed_in": "r²SCAN", "starting_structure": "a calculated one from the Alexandria database"}, "ground_state": {"method": "r²SCAN", "program": "dft", "energy_above_hull_meV_per_atom": 17, "magnetic_order": "none"}, "notes_on_the_results": {"notes": ["The plasma frequency is 2.84 eV in the ab plane and 2.59 along c, with a root mean square of 2.76. On their own k-mesh, these sums have 0.19 states per eV and atom at the Fermi level.", "The resistivity times λ is 27.9 × 10⁻¹⁶ Ω m² in the ab plane and 32.4 along c, with a harmonic mean of 29.3."]}, "run_times": {"this_property": ["r²SCAN single point with band energies (15 atoms, 6×6×6 k-mesh, bands at 44 k-points): 16 s on 4 vCPUs (AMD EPYC).", "r²SCAN single point with band energies, 2 runs (15 atoms, 6×6×6 k-mesh): 9 s (bands at 116 k-points) and 15 s (bands at 320 k-points) on 16 vCPUs (AMD EPYC).", "BoltzTraP2, band interpolation and Boltzmann transport, 2 runs (15 atoms, 3 bands): 3 s (44 irreducible k-points) and 3 s (116 irreducible k-points) on 4 vCPUs (Intel Xeon).", "Together these used 7.9 vCPU-minutes."]}}